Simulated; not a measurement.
{"formula": "Ca6Bi2AsP", "space_group": "P2_1/c", "property": "refractive index and optical absorption", "method": {"name": "r²SCAN+rVV10 by independent particles, moved to HSE06's gap, without excitons, local fields, phonons or spin–orbit coupling", "program": "dft", "known_error": "In our tests on 54 crystals with direct gaps over 1.2 eV, it missed the refractive index measured below the gap by 3% on average, while Abbe numbers were about a quarter too high, and absorption near the edge was often only half the measured."}, "notes": ["If p, d or f levels of Bi form a band edge, spin–orbit coupling mixes them, which can shrink the spread between polarisations.", "The onsets share the error of HSE06's gap. In our tests on 56 compounds of Tl, Pb or Bi, HSE06 without spin–orbit coupling missed the measured gap by 0.5 eV on average, and was usually too wide.", "The remaining notes are on the crystal's structure and ground state.", "Without spin–orbit coupling, the gap in r²SCAN+rVV10 of a compound of Pb, Bi or Po can be far wider than the real one, as it is in PbTe and Bi₂Te₃.", "With spin–orbit coupling a gap in r²SCAN+rVV10 is usually too narrow, so it needn't be nearer the real one than the gap without."], "caution": "Some of these results are doubtful; see the notes after them.", "structure": {"cell": {"a": 7.514, "b": 7.875, "c": 13.065, "beta": 125.12}, "sites": [["Ca", "4e", 0.1447, 0.0444, 0.2525], ["Ca", "4e", 0.2504, 0.6944, 0.054], ["Ca", "4e", 0.3635, 0.1993, 0.0547], ["Bi", "4e", 0.2678, 0.0653, 0.7499], ["As", "2a", 0, 0, 0], ["P", "2d", 0.5, 0, 0.5]], "relaxed_in": "r²SCAN+rVV10", "starting_structure": "a calculated one from the Alexandria database"}, "values": {"refractive_index_at_long_wavelengths": 3.0, "electronic_permittivity": 9.01, "refractive_index_at_589_nm": 4.11, "refractive_index_at_589_nm_by_polarisation": {"nearly perpendicular to the ab plane": 4.01, "at 7° from a": 4.09, "along b": 4.22}, "birefringence_at_long_wavelengths": 0.077, "birefringence_at_589_nm": 0.207, "abbe_number": null, "onset_of_direct_absorption_at_1_per_μm_eV": 1.53, "onset_above_band_gap_eV": 0.16, "onset_of_direct_absorption_at_10_per_μm_eV": 2.09, "direct_absorption_at_589_nm_per_μm": 11, "efficiency_of_an_ideal_solar_cell_0.5_μm_thick_by_direct_absorption_percent": 28.4}, "ground_state": {"method": "r²SCAN+rVV10", "program": "dft", "energy_above_hull_meV_per_atom": 6, "magnetic_order": "none"}, "notes_on_the_results": {"notes": ["Every transition is moved up by 0.07 eV, which makes the least direct gap 1.37 eV, as in HSE06. That is also its band gap.", "The transition across r²SCAN+rVV10's least direct gap, at Γ, is allowed: its Kane energy 2|p|²/m is 1.42 eV, as a mean over polarisations. Another strong transition lies only 0.07 eV higher, and isn't counted.", "Some polarisation reaches 1 per μm at 1.47 eV, and at 1.68 eV all of them do, a spread of 0.21 eV. The first polarisation lies along b and the last perpendicular to the ab plane, 90° apart.", "Up to 8 eV, the mean ε₂, smoothed, has a peak of 14 at 3.1 eV.", "Light of 589 nm lies above the direct gap, so the index there is the real part of a complex one, which we haven't tested and which can change fast with the wavelength. The mean index rises by 0.1863 from 656 to 486 nm, for an Abbe number of 16.7, which doesn't count, since the crystal absorbs at or near those wavelengths.", "Sunlight (AM1.5G) offers 34.0 mA/cm² above the band gap of 1.37 eV, of which a film 500 nm thick on a mirror, with no reflection at its front, absorbs 28.8. With only the radiative loss of a perfect absorber with that gap, a film's efficiency would be 28.4%.", "Spin–orbit coupling, which is left out, narrows the least direct gap by 0.32 eV, and may move the onsets by as much. A solar cell's efficiency could be far from this one."]}, "run_times": {"this_property": ["HSE06 single point with band energies (20 atoms, 24 k-points, bands at 4 k-points): 53 s on 32 vCPUs (AMD EPYC).", "r²SCAN+rVV10 single point with independent-particle optics, 2 runs (20 atoms, 36 k-points): 23 s (1 k-point for the optics, 93 empty bands) and 10 min (170 empty bands) on 16 vCPUs (AMD EPYC).", "Together these used 3.3 vCPU-hours."]}}